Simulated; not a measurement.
{"film": "amorphous In–Ga–Zn oxide (In:Ga:Zn = 10:1:1)", "defect": "an oxygen vacancy", "method": "Plane-wave PAW DFT in VASP 6.6.1, with the potentials In_d, Ga_d_GW, Zn, O and H, at 450 eV, in a periodic amorphous cell of about 72 metal atoms, made self-consistent at the one k-point (¼, ¼, ¼). Each run begins with a rough one in PBEsol, which in a charged cell gives a BRMIX warning, as it starts from neutral atoms. Every run is a single point at a structure that r²SCAN relaxed in our DFT code, in a cell that a learned potential had quenched. A defect's structure is a minimum from a search about one site. It needn't be the lowest there, nor its charge the stable one. The cell has one defect for about 100 O, and a uniform background cancels any charge. Its O are matched to the perfect film's by the least movement, which also names any vacant site, and a distance from the defect is from the nearest of that site and its H. r²SCAN and LAK are meta-GGAs, and HSE06 is a screened hybrid. A shift is a core electron's binding energy, as XPS sees it, less its element's mean in the perfect cell. An initial-state shift has no hole, and is that of the depth of r²SCAN's 1s level, for the metals too. A shift with the hole comes from the cost in total energy of taking an electron from one atom's O 1s, In 3d, Ga 2p or Zn 2p shell and out of the cell, while the valence electrons relax, without spin, and the atoms and the other core electrons are held. That cost less the 1s level's depth is set against its mean over eight O, or two atoms of that metal, drawn at random from the perfect cell, and the difference is added to the initial-state shift. A defect's cell is aligned with the perfect one on the levels of the half of the atoms that lie furthest from the defect. The atoms described are any hydroxyl's O, the nearest metal to any H on metal and, where electrons are trapped, the nearby metal or pair of metals whose spheres gain most s electrons in r²SCAN. Beside an H, those must also match the metals that hold the electrons in our DFT code. If that leaves no O or no metal, the most changed one is added, which is that within 4 Å whose 1s level the defect moves most, up or down. In, Ga and Zn count as bonded to O within 2.65, 2.35 and 2.5 Å, and to H within 2.45, 2.2 and 2.25, and H to O within 1.3.", "film's_making": "The film is modelled by 7 cubic, periodic and stoichiometric cells of 177 atoms, with no surface and no hydrogen of their own. A learned potential cooled each from a melt, at 30 K/ps from 1,900 to 700 K, at no pressure. Most compositions were cooled more slowly, but those like this one then tend to crystallise. 1 more of this film's cells was dropped for beginning to crystallise. r²SCAN relaxed the cells to zero pressure, though a cube keeps a shear stress of about 1 GPa, and aged them: it put a vacancy (neutral, and +2) or a proton at each O, or a hydride beside each metal atom, relaxed, undid that and relaxed again, and kept any form that was over 0.04 eV lower with no O–O or metal–metal bond. A wider search can still find lower ones. A sputtered or ALD film isn't made so, and its structure may differ.", "known_errors": "An initial-state shift can have the wrong sign beside a defect: in our first 450 or so defects, r²SCAN's hole added 0.4 to 1.0 eV at a hydroxyl, and took 0.3 to 1.0 eV from a metal with trapped electrons, 0.2 ± 0.1 from a hydride's metal and 0.1 ± 0.2 from an O beside a vacancy. Beside a charged defect that was alone, with no free carriers, the shifts would be roughly 0.2 eV higher for each positive charge and lower for each negative one, which can be 100% of them, and that isn't added. The few drawn atoms leave the zero of the shifts with a hole unsure by about 0.04 eV, or 8% of a shift of 0.5 eV. In five defects' cells, a cutoff of 600 eV or four k-points moved r²SCAN's shifts by at most 0.01 eV, or 2% of their mean size. Between gases, such shifts were within about 5% of those of PySCF with all electrons, though each metal had only two or three gases. No larger cell was tried, and no second code has repeated a film.", "lab_check": "Against hydroxyls' measured O 1s shifts in eight crystalline hydroxides and oxyhydroxides, r²SCAN's were 14% (0.16 eV) off on average, mostly too small, which passes our bar of 25%. LAK's and HSE06's were 12% off. In amorphous InGaZnO₄, ZnGa₂O₄ and ZnAl₂O₄, seven separations of O 1s from a metal's line, less the same in that metal's own oxide, were 92% (0.23 eV) off in r²SCAN, which misses that bar, though the sources themselves scatter by 0.1 to 0.3 eV. The shifts of metal–metal bonds in GaSe and InSe had the right sign and were 33% too small, but are too few for a test. No shift at a vacancy or a hydride was checked.", "series": "XPS shifts: oxygen vacancies in amorphous In–Ga–Zn oxide (In:Ga:Zn = 10:1:1)", "cell": {"name": "cell 3, site 85", "atoms_with_no_defect": "In60 Ga6 Zn6 O105", "side_Å": 13.24, "film's_density_g/cm³": 6.57}, "charge": "0", "metals_about_the_vacant_site_in_the_perfect_film": "In3", "atoms_within_4_Å_of_the_defect_or_described_below,_by_their_numbers_in_this_cell,_xyz_in_Å": "the vacant site: 0.00 0.00 0.00; In 28: 1.07 0.63 0.89; In 18: -0.86 1.15 -1.18; O 105: 0.32 -0.82 2.29; In 3: 0.69 -1.87 -1.73; O 132: 0.04 -0.20 -2.79; O 175: -2.60 -1.18 0.43; In 5: -1.85 -0.51 2.28; O 152: 1.78 -2.43 -0.04; O 88: -1.62 2.83 -0.17; O 118: 0.53 2.44 -2.13; O 94: 0.92 2.53 1.89; O 79: 3.13 0.16 1.03; O 171: -2.54 0.36 -2.26; O 114: -1.31 -2.52 -1.96; O 96: 2.64 -0.92 -2.08; In 14: 1.02 -2.83 1.85; In 41: 1.85 0.77 -3.30; Zn 71: -3.75 -0.48 -0.99", "about_this_form": ["The perfect film here is a lower form of the cell, to which the search for this defect led, though the drawn atoms are the first form's."], "atoms": [{"line": "O 1s of atom 105", "is": "the most changed O within 4 Å", "neighbours_(and_how_many_O_each_metal_has)": "In at 2.15 Å (3 O), In at 2.17 Å (5 O), In at 2.19 Å (5 O), In at 2.37 Å (6 O)", "from_the_defect_Å": 2.45, "in_the_perfect_film": "In at 2.13 Å (5 O), In at 2.14 Å (5 O), In at 2.16 Å (5 O), In at 2.22 Å (6 O)", "moved_from_there_Å": 0.34, "initial-state_shift_in_r²SCAN_eV": 0.4, "of_which_the_change_from_the_perfect_film_eV": 0.41, "shift_with_the_hole_eV": {"r²SCAN": 0.1, "LAK": 0.08, "HSE06": 0.1}}, {"line": "In 3d of atom 28", "is": "a metal with a share of the trapped electrons", "neighbours": "O at 2.12, 2.15 and 2.16 Å; nearest metal In at 2.87 Å", "from_the_defect_Å": 1.53, "in_the_perfect_film": "O at 2.06, 2.10, 2.13, 2.13 and 2.25 Å; nearest metal In at 3.19 Å", "moved_from_there_Å": 0.7, "s_electrons_gained_in_r²SCAN": 0.16, "initial-state_shift_in_r²SCAN_eV": 0.74, "of_which_the_change_from_the_perfect_film_eV": 0.49, "shift_with_the_hole_eV": {"r²SCAN": 0.18, "LAK": 0.17, "HSE06": 0.2}}, {"line": "In 3d of atom 18", "is": "a metal with a share of the trapped electrons", "neighbours": "O at 2.10, 2.12, 2.15 and 2.28 Å; nearest metal In at 2.87 Å", "from_the_defect_Å": 1.85, "in_the_perfect_film": "O at 2.06, 2.07, 2.10, 2.18 and 2.27 Å; nearest metal In at 3.25 Å", "moved_from_there_Å": 0.23, "s_electrons_gained_in_r²SCAN": 0.06, "initial-state_shift_in_r²SCAN_eV": 0.35, "of_which_the_change_from_the_perfect_film_eV": 0.34, "shift_with_the_hole_eV": {"r²SCAN": -0.1, "LAK": -0.15, "HSE06": -0.1}}], "other_atoms_within_4_Å": {"columns": "the atom (and its neighbours), its distance from the defect in Å, its initial-state shift in r²SCAN, and the change in that from the perfect film, in eV", "rows": ["In 3 (5 O, was 6 O) 2.64 0.16 0.27", "O 132 (In4) 2.80 0.14 0.23", "O 175 (In2Zn) 2.89 -0.19 0.23", "In 5 (5 O) 2.98 0.16 0.04", "O 152 (In3Zn) 3.01 0.33 0.23", "O 88 (In3) 3.26 -0.38 -0.08", "O 118 (In4) 3.28 -0.10 -0.05", "O 94 (In4) 3.29 0.41 -0.03", "O 79 (In3Zn) 3.30 0.69 0.01", "O 171 (In3Zn) 3.42 0.29 -0.26", "O 114 (In3) 3.45 0.17 0.14", "O 96 (In4) 3.49 -0.05 0.17", "In 14 (5 O) 3.53 -0.23 0.33", "In 41 (6 O) 3.86 -0.22 0.15", "Zn 71 (4 O) 3.91 0.29 0.07"]}, "initial-state_shifts_in_r²SCAN_of_the_cell's_104_O": {"mean_change_from_the_perfect_film_of_the_11_within_4_Å_eV": 0.09, "greatest_eV": {"here": 0.74, "at_the_same_sites_in_the_perfect_film": 0.78}, "number_over_+0.8_eV": {"here": 0, "at_the_same_sites_in_the_perfect_film": 0}}, "mean_seconds_for_one_hole_on_16_vCPUs,_with_the_last_two_starting_from_r²SCAN's_orbitals": {"the start in PBEsol": 319, "r²SCAN": 514, "LAK": 698, "HSE06": 3423}, "run_times": ["r²SCAN ground state, with core levels and field gradients, in VASP, 2 runs (176 to 177 atoms): 648 to 953 s each on 16 vCPUs (Intel Xeon).", "single points with a core hole in r²SCAN, then LAK, then HSE06, in VASP, 3 runs (176 atoms): 3,703 to 6,529 s each on 16 vCPUs (AMD EPYC).", "LAK ground state, with core levels and field gradients, in VASP (176 atoms): 871 s on 16 vCPUs (Intel Xeon).", "HSE06 ground state, with core levels and field gradients, in VASP (176 atoms): 3,383 s on 16 vCPUs (AMD EPYC)."]}